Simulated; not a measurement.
{"formula": "MnPd2Pt", "space_group": "P4/mmm", "property": "magnetic moments under pressure", "method": {"name": "r²SCAN, from cells of slightly less and more volume with the shape and atoms relaxed, at 0 K", "program": "dft", "known_error": "In our tests of r²SCAN on three strongly magnetic metals, the net moment's fall with pressure was within 12% of the measured one in two of them, but three times too small in YFe₂, and in 29 crystals whose d ln m/d ln V was 1 or more, another meta-GGA found no magnetic order in half, and typically differed by a factor of two in the rest."}, "notes": ["The values leave out spin–orbit coupling.", "The remaining notes are on the crystal's structure and ground state.", "r²SCAN can give a metal moments that are too large, or that the real one lacks, and can choose the wrong order."], "caution": "The crystal's structure or ground state is in some doubt; see the notes after the results.", "structure": {"cell": {"a": 3.905, "c": 3.902}, "sites": [["Mn", "1a", 0, 0, 0], ["Pd", "2e", 0, 0.5, 0.5], ["Pt", "1c", 0.5, 0.5, 0]], "relaxed_in": "r²SCAN", "starting_structure": "a calculated one from the Open Quantum Materials Database"}, "values": {"log_moment_slope_with_log_volume": 0.3, "hydrostatic_bulk_modulus_GPa": 180}, "ground_state": {"method": "r²SCAN", "program": "dft", "energy_above_hull_meV_per_atom": 0, "magnetic_order": "antiferromagnetic", "kind_of_order_is_decided_in_this_method": false}, "notes_on_the_results": {"notes": ["With 2% less and more volume (steps of 0.02 in ln V), and the shape and atoms relaxed, in the same magnetic order, the pressure changes by +3.79 and −3.41 GPa, which is a bulk modulus of 180 GPa. Each 1% of volume changes a by 0.35% and c by 0.29%.", "The integral of the spin density's size, which is 1.22 μB per atom, changes by −0.61% when squeezed and by +0.58% when stretched, so d ln m/d ln V is 0.30.", "The remaining notes are on the crystal's structure and ground state.", "The magnetic order is undecided, since the lowest states are too close to rank with confidence."]}, "run_times": {"this_property": ["r²SCAN relaxation in a fixed cell, 6 runs (16 atoms, 392 k-points, spin-polarised): from 46 s (1 step) to 2.9 min (4 steps) on 16 vCPUs, summing to 8.4 min."]}}